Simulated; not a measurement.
{"formula": "Ag3BeF5", "space_group": "I4/mcm", "property": "effective masses", "method": {"name": "r²SCAN without spin–orbit coupling or phonons, as the bare bands' conductivity masses, averaged over each edge's carriers at 300 K", "program": "The DFT code and BoltzTraP2 26.3.1"}, "notes": ["A carrier's mass is the harmonic mean over directions.", "The distance to the next band is the least at one k-point, among the states within 0.1 eV of the edge.", "Spin–orbit coupling splits a degenerate valence top, and can make the holes' density-of-states mass lighter.", "Values are capped at 50 mₑ. A heavier mass is only rough, and the interpolation's noise can make it far too light.", "The remaining notes are on the crystal's structure and ground state.", "r²SCAN puts Cu's and Ag's filled d levels too high, so such a compound's gap is typically 1 to 2 eV too narrow, and can close."], "caution": "Some of these results are doubtful; see the notes after them.", "structure": {"cell": {"a": 6.375, "c": 11.058}, "sites": [["Ag", "4a", 0, 0, 0.25], ["Ag", "8h", 0.1643, 0.6643, 0], ["Be", "4b", 0, 0.5, 0.25], ["F", "4c", 0, 0, 0], ["F", "16l", 0.1377, 0.6377, 0.3338]], "relaxed_in": "r²SCAN", "starting_structure": "a calculated one from the Alexandria database"}, "values": {"electron_mass_mₑ": 0.47, "electron_masses_by_direction_mₑ": {"in the ab plane": 0.46, "along c": 0.49}, "electron_density_of_states_mass_mₑ": 0.46, "effective_density_of_conduction_states_at_300_K_per_cm3": 7.9e+18, "conduction_bottom_at": "Γ", "distance_to_the_next_conduction_band_eV": 3.52, "hole_mass_mₑ": 2.9, "hole_masses_by_direction_mₑ": {"in the ab plane": 1.9, "along c": "over 50"}, "hole_density_of_states_mass_mₑ": 9.4, "effective_density_of_valence_states_at_300_K_per_cm3": 7.2e+20, "valence_top_at": "Γ", "distance_to_the_next_valence_band_eV": 0.0}, "ground_state": {"method": "r²SCAN", "program": "dft", "energy_above_hull_meV_per_atom": 2, "magnetic_order": "none"}, "notes_on_the_results": {"notes": ["Holes, whose edge lies at Γ: 1.95 mₑ in the ab plane and 1300 along c, with a harmonic mean of 2.93. Their density-of-states mass, with all bands and valleys, is 9.36 mₑ. Two bands meet at the edge, to within 5 meV.", "The gap of these bands, 1.31 eV, is well under HSE06's with spin–orbit coupling, 2.57, so their edges may be other states than the real ones, or have other shapes."], "on_the_method": {"known_error": "These bands' gap is far from HSE06's, which our tests don't cover, and a light band's mass can then be off by a factor of two or more."}}, "run_times": {"this_property": ["r²SCAN single point with band energies, 3 runs (18 atoms, 36 k-points): from 10 s (bands at 3 k-points) to 16 s (bands at 30 k-points) on 4 vCPUs (Intel Xeon), summing to 36 s.", "r²SCAN single point with band energies, 4 runs (18 atoms, 36 k-points): from 12 s (bands at 204 k-points) to 35 s (bands at 320 k-points) on 16 vCPUs (Intel Xeon), summing to 74 s.", "BoltzTraP2, band interpolation and Boltzmann transport (18 atoms, 5 bands, 359 irreducible k-points): 9 s on 4 vCPUs (AMD EPYC).", "Together these used 23 vCPU-minutes."]}}